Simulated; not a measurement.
{"formula": "Rb3Sr2PaSe6", "space_group": "C2/m", "property": "relaxed structure and formation energy", "method": {"name": "r²SCAN+rVV10", "program": "dft", "known_error": "On compounds of Pa to Cm in our tests, with or without rVV10, it missed over 50 measured formation enthalpies by 0.07 to 0.08 eV per atom and 147 volumes by 2.2% on average. Its competing phases and elements may have used any of our builds. Put on one zero, their energies agreed within 0.13 meV per atom in nine of ten, but about one magnetic run in fifty ended in another state."}, "notes": ["A learned potential took the relaxation's first steps, and DFT finished it. No distortion of lower symmetry was looked for, except any that an order of spins or orbitals brings, so the crystal may be unstable against one.", "The values with spin–orbit coupling rest on a further run, with no atom moved. All the others leave it out. With Pa to Cm we haven't tested the coupling's effect on the formation energy against measurement, and it can differ much between functionals and between programs.", "The hull is built from a list of measured and predicted phases of these elements, in the same method. Most of those were relaxed by a learned potential and then loosely by DFT, which in a few left the potential's cell as it was.", "In our tests the cohesive energies of Th to Cm missed by up to 1 eV per atom.", "A label such as Rb1 counts that element's sites, in the structure's order.", "The formation energy is relative to bcc Rb, fcc Sr (ferromagnetic in r²SCAN+rVV10, unlike the real metal; the moments lower that metal by about 8 meV per Sr atom), tetragonal Pa and trigonal Se.", "Our list of phases has no other structure of this formula, so none was compared.", "Few compounds of Pa have been made, so a missing competing phase is likelier than usual.", "Protactinium has no stable isotope, so this crystal is radioactive.", "The gap in r²SCAN+rVV10 is typically 20 to 30% too narrow, by our tests.", "With spin–orbit coupling a gap in r²SCAN+rVV10 is usually too narrow, so it needn't be nearer the real one than the gap without."], "structure": {"cell": {"a": 7.632, "b": 13.194, "c": 8.248, "beta": 107.95}, "sites": [["Rb", "2a", 0, 0, 0], ["Rb", "4g", 0, 0.3256, 0], ["Sr", "4h", 0, 0.1658, 0.5], ["Pa", "2d", 0, 0.5, 0.5], ["Se", "4i", 0.2668, 0, 0.7048], ["Se", "8j", 0.2191, 0.3482, 0.7023]], "relaxed_in": "r²SCAN+rVV10", "before_relaxation": {"source": "a calculated one from the Alexandria database", "space_group": "C2/m", "cell": {"a": 7.731, "b": 13.377, "c": 8.368, "beta": 108.02}, "sites": [["Rb", "2a", 0, 0, 0], ["Rb", "4g", 0, 0.3278, 0], ["Sr", "4h", 0, 0.1662, 0.5], ["Pa", "2d", 0, 0.5, 0.5], ["Se", "4i", 0.2665, 0, 0.7007], ["Se", "8j", 0.2178, 0.3489, 0.7]]}}, "values": {"formation_energy_eV_per_atom": -1.884, "energy_above_hull_meV_per_atom": 0, "cohesive_energy_eV_per_atom": 4.34, "band_gap_eV": 1.99, "gap_is_direct": true, "least_direct_gap_eV": 1.99, "density_g_per_cm3": 4.78, "volume_Å3_per_atom": 32.92, "magnetic_order": "none", "formation_energy_with_spin_orbit_eV_per_atom": -1.89, "band_gap_with_spin_orbit_eV": 1.84, "least_direct_gap_with_spin_orbit_eV": 1.84, "dimensions_of_bonding": 3, "is_polar": false, "nearest_neighbours_Å": {"Pa–Se": 2.81, "Sr–Se": 3.1, "Rb–Se": 3.38}, "neighbours": {"Rb1": "6 Se (4 at 3.38 and 2 at 3.62 Å) [RbSe₆ octahedron, angles 73 to 107°]", "Rb2": "6 Se (2 at 3.38, 2 at 3.42 and 2 at 3.56 Å) [RbSe₆ octahedron, angles 72 to 103°]", "Sr": "6 Se (2 at 3.10 and 4 at 3.11 Å) [SrSe₆ octahedron, angles 78 to 96°]", "Pa": "6 Se at 2.81 Å [PaSe₆ octahedron]", "Se1": "1 Pa at 2.81 Å, 2 Sr at 3.11 Å and 3 Rb (2 at 3.42 and 1 at 3.62 Å)", "Se2": "1 Pa at 2.81 Å, 2 Sr at 3.10 and 3.11 Å and 3 Rb (2 at 3.38 and 1 at 3.56 Å)"}, "lowest_mixture_of_other_formulas": [{"formula": "Rb3PaSe4", "space_group": "P2/c", "share_of_atoms": 0.667, "formation_energy_eV_per_atom": -1.59, "structure_is_by_analogy": true}, {"formula": "SrSe", "space_group": "Fm-3m", "share_of_atoms": 0.333, "formation_energy_eV_per_atom": -2.388, "structure_is_from": "the Materials Project"}], "energy_above_that_mixture_meV_per_atom": -28}, "notes_on_the_results": {"notes": ["Through its 6 Se, Sr shares edges with 3 Sr and 3 Pa. Through its 6 Se, Pa shares edges with 6 Sr. That count leaves out Rb.", "No moments survive from a start with parallel spins.", "The band gap is direct, at the zone-boundary point k = (0, 1, 0.5). Here k is in the reciprocal axes of the conventional cell."]}, "run_times": {"relaxation_and_ground_state": ["The learned potential PET-MAD, first guess at the structure, which DFT may not use (12 atoms): 17 s on 4 vCPUs (Intel Xeon).", "r²SCAN+rVV10 single point, 2 runs (12 atoms, 3×3×3 k-mesh): 18 s and 35 s (spin-polarised) on 4 vCPUs (Intel Xeon).", "r²SCAN+rVV10 single point (12 atoms, 100 k-points): 6 s on 16 vCPUs (AMD EPYC).", "r²SCAN+rVV10 relaxation (12 atoms, 3×3×3 k-mesh, 5 steps): 8 s on 16 vCPUs (AMD EPYC).", "r²SCAN+rVV10 single point with band energies, 2 runs (12 atoms, 3×3×3 k-mesh): 9 s (bands at 73 k-points) and 14 s (bands at 54 k-points) on 16 vCPUs.", "r²SCAN+rVV10+SOC single point with band energies, 2 runs (12 atoms, 3×3×3 k-mesh): 9 s (with a search for the band edges over many further k-points) and 12 s (bands at 11 k-points) on 16 vCPUs (AMD EPYC).", "Together these used 20 vCPU-minutes."]}}